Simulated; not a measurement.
{"defect": "Ga in place of Al", "place": "0.2 Å into the amorphous InGa₃Zn₂O₈ from interface 1, amorphous InGa₃Zn₂O₈ under amorphous Al₂O₃", "stack": "amorphous Al₂O₃ on amorphous InGa₃Zn₂O₈", "series": ["Ga on the Al site of amorphous Al₂O₃ in a stack of amorphous Al₂O₃ on amorphous InGa₃Zn₂O₈, by its depth at interface 1, amorphous InGa₃Zn₂O₈ under amorphous Al₂O₃"], "model": "The clean cell has 270 atoms and is 11.0 × 11.0 Å in the plane. It repeats 14 Å of amorphous InGa₃Zn₂O₈ and 11 Å of amorphous Al₂O₃, with no vacuum. The periodic stack has 14 Å of amorphous InGa₃Zn₂O₈ and 11 Å of amorphous Al₂O₃, with two abrupt interfaces and no hydrogen. Both glasses were melted and quenched together, with walls to keep their cations from mixing, on the learned potential NEP89, and then annealed on the learned potential PET-MAD, while a restraint kept the layers from polarising along the normal. This one was chosen from 8 that r²SCAN relaxed, by their energies, gaps, built-in fields and odd coordinations. It was quenched as InGaZnO₄, and Ga then replaced half of the In, evenly in depth and on the sites with fewer neighbours. r²SCAN aged it by keeping whichever of 1022 local disturbances lowered it, and relaxed its atoms and its period at a fixed area. The glass rearranged on that replacement, with atoms moving by up to 2.2 Å, so a site may have other neighbours than in the InGaZnO₄ stack. It is one model of many possible local structures.", "method": "Plane-wave PAW DFT in our DFT code, with waves that fade out about a cutoff of 510 eV and end at 561, the one k-point (¼, ¼, ¼) and 0.01 eV of Gaussian smearing. The meta-GGA r²SCAN and the screened hybrid HSE06 each relaxed all the atoms, at a fixed lattice. The learned potential PET-MAD, which knows no charge, relaxed 48 starts near this site and proposed 12 forms. Rough neutral single points, and then the relaxed states' orbitals, suggested which charges could be stable with the Fermi level between about 0.0 and 4.5 eV on HSE06's scale below. No charge past ±4 was tried, nor past ±2 in a cell that differs from the clean one only by an O atom or an added H. r²SCAN relaxed the likeliest forms, and some that were built by rule, with the charge 0 or −1. In each charge that it held, it also relaxed any new form among the lowest two that another learned potential found from those forms and 32 or more distortions. That search had two rounds, whose starts and forms are counted together, repeats included. The second had more and other distortions, and handed up to twice as many forms to r²SCAN. HSE06 relaxed the lowest of them and further starts, with the charge 0 or −1. Each charge's lowest state was then solved again, in every functional, with a free spin and a search for lower electronic states. A charge counts only if it stays at the defect. Its periodic images are removed by this study's own solution of Komsa and Pasquarello's model, with a Gaussian charge and a fitted dipole between layers of calculated permittivity, lined up at the far atoms. As a check, HSE06 relaxed each state again in a cell of twice the area, without that search. A layer's band edges are calculated apart, in the same functional on a k-mesh, and lined up by the potential at its inner atoms. They are the bulk material's, and lack a thin layer's confinement, though a monolayer's are those of the lone sheet. A crystal's have r²SCAN's shift from spin–orbit coupling, which nothing else has, and a glass's lie in the tails of its bands. No energy has vibrations or temperature.", "known_errors": "Against 10 measured levels of dangling bonds at Si and SiC under SiO₂, HSE06 was 0.58 eV off on average (28% of the gap). That failed our check, as it did no better between like cases than predicting no change. On Si its +1/0 levels were on average 0.31 eV too low (28%), and its 0/−1 levels 0.13 eV too high (12%). On SiC those of a C adatom over a second-layer C, which may not be the measured centre, were 2.01 eV too high (62%). Against 46 measured levels of main-group defects in bulk crystals, placed in the middle of such stacks' channels, HSE06 gave a value for 43, and was 0.13 eV off on average (7% of the gap). That missed our marks, but beat predicting no change between like cases. Against 24 measured levels of transition metals placed likewise, HSE06 was 0.18 eV off on average (13% of the gap). That passed our check. Against 9 measured levels in insulators, which are less surely assigned, HSE06 gave a value for 7, and was 0.54 eV off on average (8% of the insulator's calculated gap), mostly too low. That missed our marks, but beat predicting no change between like cases. Against 36 measured valence offsets at insulators, HSE06 was 0.73 eV off on average (36% of their size), mostly too low. That missed our marks, but beat predicting no change between like cases. HSE06's isotropic hyperfine couplings were a median of 22% from 9 measured ones. That missed our marks, but beat predicting no change between like cases. A 4×4 k-mesh moved r²SCAN's formation energies of seven defects by up to 0.03 eV (about 1%) in a stack on Si that is 12 Å wide, and a Si vacancy's by 0.18 eV (about 5%) in one of 11 Å. The search for forms had one round unless the method says two, and it can miss a lower one, above all in a glass. After one round, a harder search put some charge over 0.1 eV lower in r²SCAN in 18 of 70 random defects, by 0.55 eV on average (19% of those formation energies) and up to 1.3. After two, a third round did so in 8 of 50 others, by 0.47 eV on average (23% of those formation energies) and up to 1.0. A state with fewer than two unpaired electrons had our DFT code's light search for lower electronic states, and its standard one lowered none of 180 such states. In 139 defects, VASP's r²SCAN levels on the same structures differed by 0.02 eV on average (0.8% of the first layer's HSE06 gap).", "notes": ["None of the other charges that were tried gave HSE06 a deep level in that range. This cell can't show a shallow level.", "In HSE06 the valence band of amorphous Al₂O₃ reaches into the gap of amorphous InGa₃Zn₂O₈, to 0.26 eV, so a level or a Fermi level under that lies in that band."], "conventions": "Edges, levels and orbitals count from each functional's own valence edge of amorphous InGa₃Zn₂O₈, where that layer comes nearest to the defect. A formation energy has the Fermi level there, and exchanges atoms with α-Ga and fcc Al. A solid element has its r²SCAN structure, a dense k-mesh, and no spin unless it's Cr, Mn, Fe, Co or Ni. A hybrid's energy for a metal is a doubtful zero, as the program often warned there of an unstable state, and its search lowered Co and Ni by 0.1 to 0.3 eV an atom. Atoms keep their numbers in the clean stack. The near atoms' places count from the defect's centre, with z across the layers. Each is at its periodic image nearest that, so a bond may cross the cell's edge. An IAO charge is an atom's charge in our DFT code's intrinsic atomic orbitals.", "the_site_in_the_clean_stack_in_HSE06": {"atoms": [{"atom": "Al149", "bonds_angstrom": ["O 1.750", "O 1.772", "O 1.779", "O 1.845", "O 2.184"], "iao_charge": 1.29}]}, "band_edges_eV": {"HSE06": {"amorphous InGa₃Zn₂O₈": {"valence": 0.0, "conduction": 2.86}, "amorphous Al₂O₃": {"valence": 0.26, "conduction": 5.7}}, "HISS": {"amorphous InGa₃Zn₂O₈": {"valence": 0.0, "conduction": 3.81}, "amorphous Al₂O₃": {"valence": 0.2, "conduction": 6.7}}, "TASK": {"amorphous InGa₃Zn₂O₈": {"valence": 0.0, "conduction": 2.71}, "amorphous Al₂O₃": {"valence": 0.15, "conduction": 6.27}}, "r²SCAN": {"amorphous InGa₃Zn₂O₈": {"valence": 0.0, "conduction": 1.71}, "amorphous Al₂O₃": {"valence": 0.19, "conduction": 4.57}}}, "lowest held charges as the Fermi level rises through the gap of amorphous InGa₃Zn₂O₈": {"HSE06": ["0"], "HISS": ["0"], "TASK": ["0"], "r²SCAN": ["0"]}, "charge_states": [{"charge": "0", "formation_energy_eV": {"HSE06": 2.98, "HISS": 3.13, "r²SCAN": 3.04}, "in_HSE06": {"net_spin_moment_mu_B": 0, "atoms": [{"atom": "Ga271", "bonds_angstrom": {"O105": 1.812, "O134": 1.818, "O204": 1.831, "O130": 1.879}, "bond_angles_degrees": [90.2, 90.7, 114.6, 115.3, 118.4, 121.0], "iao_charge": 1.12}], "new_bonds_angstrom": {"O82–Al176": 2.14, "O105–Ga271": 1.81, "O130–Ga271": 1.88, "O134–Ga271": 1.82, "O204–Ga271": 1.83}, "largest_move_of_a_host_atom_angstrom": {"within 5 Å": 0.24, "beyond": 0.05}, "included_correction_for_periodic_images_eV": 0.0, "near_atoms_angstrom": {"Ga271": [0.0, 0.0, 0.0], "O105": [0.57, 1.64, -0.5], "O134": [-1.55, 0.0, 0.94], "O204": [1.32, -1.22, 0.36], "O130": [-0.04, -0.54, -1.8], "O82": [0.85, 0.22, 2.41], "Ga8": [1.05, -2.51, -0.89], "Al171": [-1.19, -0.49, 2.71], "Al172": [1.44, -1.54, 2.14], "In40": [0.7, 1.37, -2.59], "O229": [-0.48, -2.14, 2.16], "Al169": [0.67, 3.01, 0.55], "O117": [-0.73, -2.94, -0.87], "In31": [-1.91, -1.47, -2.06], "O112": [-2.81, 0.4, -1.55], "Al179": [-3.24, 0.03, 0.12], "Al153": [2.53, 1.07, 2.18]}}, "change of HSE06's formation energy in a cell of twice the area, eV": 0.0}], "to_add_to_HSE06's_formation_energies_eV": {"with Al from amorphous Al₂O₃ that is in equilibrium with the element O": -7.49}, "charges_tried_and_not_held": {"HSE06": {"−1": "an electron lay in the stack's own empty states, wholly or in part"}, "r²SCAN": {"−1": "an electron lay in the stack's own empty states, wholly or in part"}}, "agreement_of_the_functionals": {"formation_energies_of_one_sign": "1 of 1"}, "run_times": ["r²SCAN relaxation in our DFT code, 6 runs (270 atoms): 85 to 652 s each on 16 vCPUs (AMD EPYC, AMD EPYC 9755, Intel Xeon).", "search of the defect's forms with the learned potential PET-MAD, 2 runs (270 atoms): 216 to 261 s each on 16 vCPUs (AMD EPYC).", "r²SCAN single point with a search for lower states in our DFT code, 2 runs (270 atoms): 137 to 210 s each on 16 vCPUs (AMD EPYC, Intel Xeon 6975P-C).", "r²SCAN rough single points on the proposed forms in our DFT code, 2 runs (270 atoms): 206 to 212 s each on 16 vCPUs (AMD EPYC, Intel Xeon).", "relaxations with a learned potential, and not DFT, 2 runs (270 atoms): 7 to 15 s each on one shared H100.", "HSE06 relaxation in our DFT code, 2 runs (270 to 540 atoms): 25 to 29 s each on one H200.", "HSE06 single point with a search for lower states in our DFT code, 2 runs (270 atoms): 588 to 628 s each on 32 vCPUs (AMD EPYC).", "HSE06 relaxation in our DFT code (270 atoms): 377 s on 16 vCPUs (AMD EPYC).", "HSE06 relaxation in our DFT code (270 atoms): 690 s on 32 vCPUs (AMD EPYC).", "HISS single point with a search for lower states in our DFT code, 2 runs (270 atoms): 559 to 966 s each on 32 vCPUs (AMD EPYC, Intel Xeon).", "TASK single point with a search for lower states in our DFT code, 2 runs (270 atoms): 145 to 179 s each on 16 vCPUs (AMD EPYC).", "HSE06 relaxation in our DFT code (540 atoms): 42 s on one H100."]}